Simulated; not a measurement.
{"formula": "MgGeF6", "space_group": "R-3", "property": "electronic permittivity and Born charges", "method": {"name": "HSE06 perturbation theory, with the ions held, on the structure from r²SCAN", "program": "dft", "known_error": "In our tests of HSE06 on 19 crystals without moments, the electronic permittivity was typically 2% from the measured one, and at worst 35% too low."}, "notes": ["The indices and the reflectance, at normal incidence, hold well below the gap and above the vibrations, and the polarisability is by Clausius and Mossotti's relation. A single permittivity is a mean over directions, and the single index and the reflectance follow from the mean electronic permittivity. The principal indices are listed lowest first, and the birefringence is their spread.", "Tensors have x along a and y in the plane of a and b, and a Born tensor is that of the atom at its site's listed position, with a row for each direction of the field.", "The structure's stability wasn't tested in HSE06.", "The remaining notes are on the crystal's structure and ground state.", "The gap of a halide in r²SCAN is typically 25 to 35% too narrow, by our tests."], "values": {"electronic_permittivity": 1.96, "refractive_index": 1.4, "principal_refractive_indices": [1.4, 1.4, 1.402], "birefringence": 0.003, "reflectance_below_the_gap": 0.028, "electronic_polarisability_Å3_per_formula_unit": 5.51, "electronic_permittivity_tensor": [[1.96, 0, 0], [0, 1.96, 0], [0, 0, 1.97]], "born_charges_e": [{"site": "Mg", "mean": 2.22, "tensor": [[2.19, -0.18, 0], [0.18, 2.19, 0], [0, 0, 2.27]]}, {"site": "Ge", "mean": 3.64, "tensor": [[3.63, 0.12, 0], [-0.12, 3.63, 0], [0, 0, 3.64]]}, {"site": "F", "mean": -0.98, "tensor": [[-1.03, -0.24, 0.33], [-0.26, -0.91, 0.26], [0.33, 0.25, -0.99]]}]}, "structure": {"cell": {"a": 5.01, "c": 13.119}, "sites": [["Mg", "3a", 0, 0, 0], ["Ge", "3b", 0, 0, 0.5], ["F", "18f", 0.0183, 0.4027, 0.2458]], "relaxed_in": "r²SCAN", "starting_structure": "a calculated one, made by putting other elements into a structure from the Materials Project or the Crystallography Open Database and relaxing it with the learned potential PET-OMat"}, "ground_state": {"method": "r²SCAN", "program": "dft", "energy_above_hull_meV_per_atom": 0, "magnetic_order": "none"}, "run_times": {"this_property": ["HSE06 single point (8 atoms, 3×3×3 k-mesh): 7 s on 16 vCPUs (AMD EPYC).", "HSE06 DFPT permittivity and Born charges with their ground state (8 atoms, 3×3×3 k-mesh, further k-points of its own for the field's response): 14 s on 16 vCPUs (AMD EPYC).", "Together these used 5.6 vCPU-minutes."]}}